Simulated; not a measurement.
{"formula": "In6IBr5", "space_group": "C2/m", "property": "Bader charges", "method": {"name": "r²SCAN+rVV10, with Bader's analysis of the density", "program": "our DFT code", "known_error": "In our tests on over 100 crystals, our DFT code's and VASP's mean charges of an element differed by 0.01 e in the median, and by about 0.3 e at most, in perchlorates, where our DFT code's match a calculation with all the electrons."}, "notes": ["A Bader charge is not an oxidation state: in a salt it's usually smaller, and in an alloy it also counts how the atoms share the space.", "Our own script averages the atoms' charges, and gives any maximum of the density on a bond between two like atoms of a non-metal or metalloid to those atoms.", "The values leave out spin–orbit coupling."], "caution": "The crystal's structure or ground state is in some doubt; see the notes after the results.", "structure": {"cell": {"a": 7.282, "b": 15.472, "c": 8.022, "beta": 115.71}, "sites": [["In", "4i", 0.3015, 0, 0.7777], ["In", "8j", 0.2195, 0.3277, 0.7214], ["I", "2a", 0, 0, 0], ["Br", "2d", 0, 0.5, 0.5], ["Br", "4g", 0, 0.3072, 0], ["Br", "4h", 0, 0.1321, 0.5]], "relaxed_in": "r²SCAN+rVV10", "starting_structure": "a calculated one from the Alexandria database"}, "values": {"mean_charges_e": {"In": 0.69, "I": -0.61, "Br": -0.71}, "mean_basin_volumes_Å3": {"In": 29.7, "I": 47.1, "Br": 36.3}}, "ground_state": {"method": "r²SCAN+rVV10", "program": "our DFT code", "energy_above_hull_meV_per_atom": 63, "magnetic_order": "none"}, "notes_on_the_results": {"notes": ["The remaining notes are on the crystal's structure and ground state.", "The crystal's relaxation moved far from the starting structure.", "At its size, the gap in r²SCAN+rVV10 is typically 20 to 40% too narrow, by our tests, and can be under half the real one."]}, "run_times": {"this_property": ["Our DFT code, r²SCAN+rVV10 single point with Bader charges (12 atoms, 108 k-points): 13 s on 16 vCPUs (Intel Xeon)."]}}